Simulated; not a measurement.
{"material": "P6₃/mmc Dy(0001) on R-3m Ti₅Al₂C₃(0001)", "family": "joints between two conductors", "design": {"substrate": "Ti5Al2C3", "film": "Dy", "fit": 1}, "method": "One abrupt interface between two stoichiometric slabs in vacuum, at 0 K, with the film strained to the substrate. Indices are on the axes of each space group's standard setting. Each crystal was relaxed beforehand in r²SCAN+rVV10 in VASP. The learned potential PET-MAD ranked its faces and endings, and with D3 chose the arrangement, and but for magnetic metals and some other magnets set the film's thinning and inner displacements and each slab's far face, which DFT holds as they are. r²SCAN+rVV10 in our DFT code (PAW, 480 eV, dipole correction) relaxed up to 6 Å on each side of the interface, and the same atoms of each slab alone, for up to three pairs of endings. The values are those of the pair with the highest work of separation less the cost of its two cuts, which is the potential's less what the bare slabs gain in DFT.", "check_against_measurements": {"summary": "The works were compared with published values for 30 pairs. The 6 pairs of solid elements, whose values rest on estimated surface energies, were 0.27 J/m² off (root mean square), but the 24 of a metal on a carbide, nitride or boride, mostly measured as liquid drops and then raised by 28% (the median by which the solid metals' calculated surface energies exceed their liquids' measured surface tensions), were 1.3 J/m² too high on average, and their differences hardly beat predicting none (1.15 against 1.26 J/m²). The work functions of 41 faces, nearly all of elements, were 0.31 eV off, and 0.11 eV too low on average. Works between other compounds, and the distance, are unchecked. About a fifth of the library was added after this comparison: most of its magnets, ordered alloys and semimetals, every crystal of over 24 atoms, and those with Pr, Nd or a noble gas.", "properties": {"work of separation": {"bar": "missed, with an error in a change of 1.18 J/m², against a bar of 0.45 and 1.44 for predicting no change", "least_change_taken_as_resolved": "1.45 J/m²"}, "contact potential": {"bar": "missed, with an error in a change of 0.41 eV, against a bar of 0.30 and 0.82 for predicting no change", "least_change_taken_as_resolved": "0.45 eV"}}}, "known_limit": "Where our DFT code holds a lanthanide's 4f shell in the core, it uses pslibrary's PAW files with an added f projector. That projector was set by agreement with VASP, so a repeat in VASP isn't wholly independent.", "warnings": ["The 4f electrons of Dy are held in the core, as for a trivalent atom, by pslibrary's PAW files with an added f projector that was set by agreement with VASP.", "Nothing tests how far the two crystals would react in time, or whether this interface could be grown. Other faces, endings or oxygen contents can give very different values."], "substrate": {"formula": "Ti5Al2C3", "space_group": "R-3m", "lattice_lengths_A": [3.061, 3.061, 48.44], "face": "(0001)", "cells_in_the_ending": 1, "outer_planes_before_relaxing": "Ti, C at 1.1 Å, Ti at 2.4 Å", "on_the_relaxed_bare_face": "each element's outermost atom lies at a depth of 0.0 Å for Ti, 1.0 Å for C and 7.0 Å for Al", "bare_work_function_eV": 4.83}, "film": {"formula": "Dy", "space_group": "P6_3/mmc", "lattice_lengths_A": [3.62, 3.62, 5.563], "face": "(0001)", "cells_in_the_ending": 1, "outer_planes_before_relaxing": "Dy, Dy at 2.8 Å", "note": "The lattice lengths are the unstrained crystal's, and the bare levels the strained film's.", "bare_work_function_eV": 3.42}, "fit": "3 cells of Dy(0001) on 4 of Ti₅Al₂C₃(0001), with [01-10] along [1-210], in 32.5 Å² and 55 atoms; the film is strained by −2.4% and −2.4% in the plane and +2.0% along its normal", "values": {"work_of_separation_J_per_m2": 3.11, "shortest_distance_across_A": 3.04, "contact_potential_eV": -1.41}, "standard_errors": {}, "definitions": {"work_of_separation_J_per_m2": "The energy to part the interface into two relaxed slabs, with the film still strained.", "shortest_distance_across_A": "The shortest distance between an atom of the substrate and one of the film.", "contact_potential_eV": "The film's work function less the substrate's, on the bare faces that join."}, "search": ["the learned potential PET-MAD, with D3's dispersion, relaxed 30 placings of 3 pairs of endings, and has a work of separation of 3.12 J/m² for this one", "Ti₅Al₂C₃ ends, before relaxing and in one cell of its face, in Ti, C at 1.1 Å, Ti at 2.4 Å", "Dy ends, before relaxing and in one cell of its face, in Dy, Dy at 2.8 Å", "the potential has no spin, and was given Y in place of Dy"], "other_endings": ["in the same DFT with Ti₅Al₂C₃ ending in Al, Ti at 2.3 Å, which ranks 0.40 J/m² behind: contact potential −0.95 eV and work of separation 2.74 J/m², with a bare work function of 4.37 eV for Ti₅Al₂C₃ and Dy–Al nearest across (its joined cell's furthest atom, of Al, moved 0.34 Å)", "in the same DFT with Ti₅Al₂C₃ ending in Al, Ti at 2.3 Å, which ranks 0.41 J/m² behind: contact potential −0.87 eV and work of separation 2.70 J/m², with a bare work function of 4.29 eV for Ti₅Al₂C₃ and Dy–Al nearest across (its joined cell's furthest atom, of Al, moved 0.33 Å)"], "bonding": "shortest distance across 3.04 Å (Dy–Ti, the film's atom first); contacts within 1.17 times their covalent radii and 0.7 Å of both atoms' shortest: Dy–Ti 21.6 per nm² at 3.04–3.71 Å", "structure": {"cell_A": [[6.122, 0.0, 0.0], [-3.061, 5.302, 0.0], [0.0, 0.0, 43.2]], "symbols": "Al Ti C Ti Al Ti C Ti C Ti Al Ti C Ti Al Ti C Ti C Ti Al Ti C Ti Al Ti C Ti C Ti Al Ti C Ti Al Ti C Ti C Ti Dy Dy Dy Dy Dy Dy Dy Dy Dy Dy Dy Dy Dy Dy Dy", "substrate_atoms": 40, "positions_from_the_learned_potential_A": [[1.54, 0.88, 7.5], [-3.06, 5.3, 9.73], [0.0, 1.77, 10.89], [1.53, 0.88, 12.03], [0.0, 0.0, 14.28], [1.53, 0.88, 16.57], [-0.0, 1.77, 17.63], [6.12, 0.0, 18.93], [1.54, 0.87, 20.22], [0.04, 1.78, 21.28], [0.01, 3.53, 7.5], [-1.53, 2.65, 9.73], [-1.53, 4.42, 10.89], [0.0, 3.53, 12.03], [-1.53, 2.65, 14.28], [-0.0, 3.53, 16.57], [-1.53, 4.42, 17.63], [4.59, 2.65, 18.94], [0.01, 3.54, 20.22], [-1.56, 4.38, 21.26], [4.6, 0.88, 7.5], [0.0, 5.3, 9.73], [3.06, 1.77, 10.89], [4.59, 0.88, 12.03], [3.06, 0.0, 14.28], [4.59, 0.88, 16.57], [3.06, 1.77, 17.63], [3.06, 0.0, 18.94], [4.6, 0.9, 20.22], [3.05, 1.76, 21.32], [3.07, 3.53, 7.5], [1.53, 2.65, 9.73], [1.53, 4.42, 10.89], [3.06, 3.53, 12.03], [1.53, 2.65, 14.28], [3.06, 3.53, 16.57], [1.53, 4.42, 17.63], [1.53, 2.65, 18.94], [3.04, 3.53, 20.22], [1.52, 4.46, 21.29], [4.9, 1.43, 35.7], [2.86, 4.97, 32.9], [4.9, 1.44, 29.99], [2.87, 4.97, 27.06], [4.9, 1.44, 24.13], [1.84, 3.2, 35.7], [2.86, 1.43, 32.9], [1.84, 3.21, 29.99], [2.86, 1.44, 27.08], [1.85, 3.19, 24.11], [-1.22, 4.96, 35.7], [-0.2, 3.2, 32.9], [-1.22, 4.98, 29.99], [-0.2, 3.21, 27.05], [-1.18, 5.03, 24.16]], "relaxed_positions_A": [[1.54, 0.88, 7.5], [-3.06, 5.3, 9.73], [0.0, 1.77, 10.89], [1.53, 0.88, 12.03], [0.0, 0.0, 14.28], [1.53, 0.88, 16.57], [-0.0, 1.77, 17.64], [6.12, 0.0, 18.93], [1.54, 0.88, 20.23], [0.02, 1.78, 21.29], [0.01, 3.53, 7.5], [-1.53, 2.65, 9.73], [-1.53, 4.42, 10.89], [0.0, 3.53, 12.03], [-1.53, 2.65, 14.28], [0.0, 3.53, 16.57], [-1.53, 4.42, 17.64], [4.59, 2.65, 18.93], [0.0, 3.54, 20.23], [-1.54, 4.4, 21.27], [4.6, 0.88, 7.5], [0.0, 5.3, 9.73], [3.06, 1.77, 10.89], [4.59, 0.88, 12.03], [3.06, 0.0, 14.28], [4.59, 0.88, 16.57], [3.06, 1.77, 17.64], [3.06, 0.0, 18.93], [4.6, 0.89, 20.25], [3.05, 1.77, 21.31], [3.07, 3.53, 7.5], [1.53, 2.65, 9.73], [1.53, 4.42, 10.89], [3.06, 3.53, 12.03], [1.53, 2.65, 14.28], [3.06, 3.53, 16.57], [1.53, 4.42, 17.64], [1.53, 2.65, 18.93], [3.06, 3.53, 20.23], [1.53, 4.43, 21.29], [4.89, 1.41, 35.53], [2.85, 4.95, 32.73], [4.9, 1.42, 29.81], [2.85, 4.97, 27.0], [4.89, 1.43, 24.18], [1.83, 3.18, 35.53], [2.85, 1.42, 32.73], [1.84, 3.19, 29.81], [2.87, 1.46, 27.01], [1.83, 3.19, 24.16], [-1.23, 4.95, 35.53], [-0.21, 3.18, 32.73], [-1.23, 4.96, 29.81], [-0.19, 3.19, 27.0], [-1.21, 4.98, 24.24]], "largest_force_eV_per_A": 0.039}, "run_times": ["structure search with the learned potential PET-MAD and D3 (55 atoms): 88 s on 16 vCPUs (AMD EPYC).", "r²SCAN+rVV10 relaxation of a slab in our DFT code, 7 runs (15 to 55 atoms): 45 to 256 s each on 16 vCPUs (AMD EPYC, Intel Xeon).", "r²SCAN+rVV10 single point of a slab in our DFT code, 7 runs (15 to 55 atoms): 24 to 405 s each on 16 vCPUs (AMD EPYC, Intel Xeon)."]}